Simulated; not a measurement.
{"formula": "RuSe2Br6", "space_group": "C2/m", "property": "orbital make-up of the electronic states", "method": {"name": "r²SCAN+rVV10, with Löwdin's projections of the states", "program": "our DFT code", "known_error": "In our tests on 61 crystals, our DFT code and VASP agreed within 0.05 eV on a centre and 1 point on a share nine times in ten, but another choice of orbitals often changes a share by 10 to 60% of itself, and typically moves a centre by 0.1 eV, or by 0.3 for an early metal's d and 0.7 for a metal's p."}, "notes": ["Our DFT code projects the states on free atoms' orbitals, made orthogonal by Löwdin's method, and our own script averages over energy, so counts and shares are approximate.", "A shell's centre is the mean energy of the middle 80% of its filled states, over all its element's atoms, and its marks are the means around their 10% and 90% points. Its count includes its share of the bonds, so a formally empty shell has one too.", "Energies are from the valence-band top, and states are counted down to −12 eV, or −17 for Se 4p and Br 4p. A shell may have gaps between its marks, so its centre is a mean and needn't be a level. Weight in a distant band can pull a mark far out, and the centre too.", "The shares of the highest filled and the lowest empty state are means over any states that are degenerate with them. Those within 0.3 eV can differ, since a flatter band nearby can outweigh that state.", "The rest of the states lies in shells that aren't named, such as most elements' outer s, or in no orbital, as between the atoms. Most metals' empty p shells aren't projected on, so their neighbours' counts and shares take in part of that weight.", "These states are calculated without spin–orbit coupling, which would split Br 4p and Se 4p.", "The remaining notes are on the crystal's structure and ground state.", "The gap of a halide in r²SCAN+rVV10 is typically 25 to 35% too narrow, by our tests."], "structure": {"cell": {"a": 10.282, "b": 12.911, "c": 3.863, "beta": 95.01}, "sites": [["Ru", "2a", 0, 0, 0], ["Se", "4i", 0.2306, 0, 0.9485], ["Br", "4h", 0, 0.1307, 0.5], ["Br", "8j", 0.1644, 0.3588, 0.755]], "relaxed_in": "r²SCAN+rVV10", "starting_structure": "a calculated one from the Alexandria database"}, "values": {"filled_shells": {"Ru 4d": {"electrons_per_atom": 7.1, "centre_eV": -1.7, "lower_mark_eV": -4.8, "upper_mark_eV": -0.3}, "Se 4p": {"electrons_per_atom": 3.7, "centre_eV": null, "lower_mark_eV": null, "upper_mark_eV": -1.0}, "Br 4p": {"electrons_per_atom": 5.2, "centre_eV": -2.84, "lower_mark_eV": -5.4, "upper_mark_eV": -1.1}}, "shares_within_0.3_eV_of_the_valence_band_top_percent": {"Ru 4d": 62, "Br 4p": 35, "Se 4p": 2, "the rest": 2}, "shares_within_0.3_eV_of_the_conduction_band_bottom_percent": {"Br 4p": 40, "Se 4p": 36, "Ru 4d": 15, "the rest": 9}, "shares_of_the_highest_filled_state_percent": {"Ru 4d": 58, "Br 4p": 40, "the rest": 2}, "shares_of_the_lowest_empty_state_percent": {"Br 4p": 48, "Se 4p": 42, "the rest": 10}}, "ground_state": {"method": "r²SCAN+rVV10", "program": "our DFT code", "energy_above_hull_meV_per_atom": 47, "magnetic_order": "none"}, "notes_on_the_results": {"notes": ["Part of Se 4p lies far down, among the s bands, which pull its lower mark down to −8.4 eV, and can pull its centre too, which comes out at −4.38 eV, so neither is given as a value.", "The remaining notes are on the crystal's structure and ground state.", "The crystal's relaxation began in space group P-1 with 9 atoms in the primitive cell, and ended within 0.03 Å of the higher symmetry of space group C2/m."]}, "run_times": {"this_property": ["Our DFT code, r²SCAN+rVV10 single point with density of states (9 atoms, 63 k-points, 735-point k-mesh for the density of states): 46 s on 16 vCPUs (Intel Xeon)."]}}